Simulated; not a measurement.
{"material": "amorphous SiO₂/largely crystalline HfO₂ with an oxide layer of 75% Zr and 25% Pr", "family": "dipole layers between amorphous silica and largely crystalline hafnia", "design": {"dopant": "Pr", "codopant": "Zr", "share": 75}, "added_cations_1e14_per_cm2": {"Pr": 1.81, "Zr": 5.44}, "method": "Learned potentials made this structure. NEP89 quenched the two films, and PET-MAD relaxed them, and then, with every mass set to 25 u, melted the middle of the stack at 5000 K, held it at 3200 K for 4.5 ps, cooled it to 1400 K in 9 ps and then to 100 K, and relaxed it. r²SCAN in our DFT code at 500 eV (PAW, Γ point, dipole correction) then relaxed it for up to 12 steps, towards 0.12 eV/Å. Atoms tagged 0 stayed where the potentials put them, and those tagged 2 moved as one body. The undoped stacks' and crystalline oxides' values were calculated beforehand in our DFT code, with the same PAW files. A threshold shift is the vacuum step of a blank, which is the same stack with a layer of HfO₂, less this stack's. The learned potential is poor for open 4f shells, so it melted La in place of Pr, and only the DFT relaxation tells the two apart. There Pr is trivalent, with its 4f electrons held in the core, so their levels are left out of the gap.", "check_against_measurements": "This method missed its check: for six elements, differences between mean shifts were 0.32 V off, where 0.25 was allowed and predicting no change gives 0.44. That supports a large change's direction, and not its size. The other quantities are unchecked. No measured shift was compared for Pr. No measured shift was compared for Zr.", "limits": "There is no silicon channel, gate metal or fixed charge, and the layer was put at the interface by hand. The potentials have no explicit long-range electrostatics. PET-MAD's energies favour large dipoles more than r²SCAN's do, so it probably exaggerates differences between layers. The slab's free faces can set its gap. The melt's height is fixed by an assumed volume for each oxide, which the added thickness mostly repeats.", "note": "This is one small glass. Its step scatters from glass to glass by 0.6 to 1.2 V, depending on the layer, so only the mean of many is a prediction. A state's shares are as our DFT code divides it among the atoms, and another division would give other shares.", "caution": "Some of these results are doubtful; see the notes after them.", "zero_of_the_shifts": "The blank only adds HfO₂ to HfO₂, which should shift nothing, yet its vacuum step lies 0.26 ± 0.05 V from that of the stack with no layer, for an unknown cause. So the zero of these shifts is unsure by about that much, and those from the blank were mostly more negative than the measured ones.", "threshold_shift_of_all_cells_V": {"mean": -0.261, "standard_error": 0.068, "cells": 128, "mean_from_the_stack_with_no_layer": 0.004}, "r2SCAN": {"vacuum_step_hafnia_less_silica_eV": -1.536, "slab_gap_eV": 4.376, "highest_filled_state_shares": {"O": 0.95, "Si": 0.0, "Hf": 0.04, "Zr": 0.0, "Pr": 0.0}, "lowest_empty_state_shares": {"O": 0.38, "Si": 0.01, "Hf": 0.09, "Zr": 0.52, "Pr": 0.01}, "threshold_shift_V": -0.321, "largest_force_left_eV_per_angstrom": 0.088, "dopants": {"Pr": {"effective_coordination_number": 6.82, "oxygen_bond_angstrom": 2.506, "share_of_its_oxygens_on_Si": 0.29, "share_of_its_oxygens_on_Hf": 0.71}, "Zr": {"effective_coordination_number": 5.03, "oxygen_bond_angstrom": 2.054, "share_of_its_oxygens_on_Si": 0.43, "share_of_its_oxygens_on_Hf": 0.43}}, "Si_O_Si_bridges": 42, "oxygens_on_one_Si": 12, "O_O_bonds": 0}, "structure_from_the_learned_potentials": {"cell_angstrom": [10.5, 10.5, 30.0], "elements": "O O Si O Si O O O O O Si Si O O O O O O O Si O O Si O O O O O Si O O O O Si O Si O Si O O Si O O O Si O O O Si O Si Si Si Si Si O O O O O O O O O Si Si Si Si O Si O Si Hf O O O Hf Hf O O O O O O Hf Hf O O O O O O O O O O O O O O O Hf Hf O O Hf Hf O O Hf Hf O O O Hf O O Hf Hf Hf O Hf O O O O O Hf O O Hf Hf O Hf O O O O Hf Hf O O Hf Hf O O Zr O O O Pr Zr Zr O O O O O O Zr Zr O O Pr O Zr O", "tags": "00010011011110000011101100110101000001010110010010111111110011111000000011221221212122212111122122222211211112222122112211212112221121111212111211111111111111111111111", "positions_angstrom": [[3.497, 2.172, 6.584], [4.709, 10.22, 8.911], [0.591, 2.062, 8.946], [7.448, 2.581, 9.583], [2.102, 1.363, 6.594], [1.678, 7.81, 5.486], [0.754, 1.976, 10.524], [1.804, 2.538, 12.779], [9.574, 1.588, 8.602], [6.699, 9.463, 12.415], [6.837, 3.981, 10.037], [8.65, 6.05, 11.408], [5.494, 3.854, 10.958], [1.025, 2.388, 5.928], [9.637, 4.157, 6.677], [4.038, 8.484, 6.138], [7.383, 0.137, 8.553], [5.687, 0.768, 6.744], [4.591, 8.563, 11.152], [3.437, 10.48, 14.694], [10.122, 6.063, 10.662], [10.448, 8.305, 9.219], [4.574, 1.032, 9.929], [7.913, 4.683, 11.006], [1.365, 6.654, 7.866], [8.922, 6.267, 8.297], [8.118, 7.351, 10.483], [2.334, 7.806, 10.135], [2.509, 8.99, 6.244], [0.344, 8.159, 13.498], [2.26, 10.498, 5.718], [3.193, 1.16, 10.772], [4.19, 7.248, 8.514], [8.236, 1.189, 9.421], [9.948, 6.637, 5.951], [6.011, 10.142, 7.885], [7.526, 5.428, 6.257], [3.916, 7.458, 10.144], [5.747, 3.474, 6.658], [5.313, 7.807, 13.738], [4.978, 2.168, 7.198], [9.168, 6.914, 15.342], [8.594, 6.412, 12.936], [4.911, 2.234, 8.841], [9.001, 5.64, 6.805], [6.056, 5.477, 12.976], [5.216, 6.1, 6.618], [1.629, 1.094, 8.142], [1.8, 1.415, 11.621], [0.963, 3.523, 8.305], [4.896, 5.017, 11.914], [9.448, 7.094, 9.554], [5.14, 8.948, 12.64], [0.677, 9.737, 13.553], [0.183, 6.978, 14.674], [4.23, 6.073, 10.9], [3.41, 4.342, 15.605], [1.223, 10.492, 12.22], [6.573, 4.87, 8.711], [2.074, 9.091, 7.796], [3.98, 9.657, 16.006], [5.748, 0.955, 11.05], [7.377, 1.273, 13.24], [4.235, 10.151, 13.321], [7.056, 0.477, 11.876], [6.244, 4.941, 7.104], [4.938, 7.596, 7.146], [1.471, 7.997, 8.792], [6.199, 8.6, 7.418], [1.042, 6.544, 6.267], [1.518, 5.007, 5.984], [0.704, 3.779, 6.703], [9.776, 8.943, 20.194], [6.596, 2.386, 19.115], [6.404, 6.536, 22.699], [9.904, 4.013, 22.509], [6.301, 3.984, 20.324], [8.153, 5.421, 22.991], [8.149, 9.3, 24.445], [8.169, 10.288, 20.851], [6.404, 4.012, 22.507], [8.194, 4.721, 20.704], [2.903, 6.535, 22.701], [1.247, 10.434, 20.909], [4.653, 5.422, 22.991], [1.152, 0.173, 22.977], [8.156, 6.861, 24.511], [6.561, 0.664, 16.259], [9.902, 1.292, 22.691], [2.784, 7.769, 18.612], [10.388, 10.129, 18.748], [1.15, 1.484, 17.234], [4.622, 5.266, 20.835], [4.651, 9.301, 24.449], [4.653, 6.86, 24.514], [1.137, 5.253, 20.824], [6.4, 9.264, 22.496], [4.651, 4.047, 24.46], [9.903, 6.538, 22.689], [4.651, 1.605, 24.506], [9.903, 9.267, 22.494], [6.404, 8.01, 24.082], [4.578, 6.52, 19.03], [4.64, 10.482, 20.869], [2.903, 9.262, 22.495], [5.785, 9.357, 16.766], [10.051, 3.904, 20.346], [1.026, 3.533, 15.774], [9.838, 2.35, 19.052], [1.152, 5.421, 22.99], [9.903, 8.009, 24.076], [1.154, 4.047, 24.462], [1.152, 1.604, 24.508], [8.751, 1.805, 16.191], [2.903, 8.01, 24.082], [2.902, 1.288, 22.69], [10.171, 7.555, 18.476], [4.635, 1.321, 19.233], [9.903, 2.754, 24.089], [6.402, 2.754, 24.087], [2.889, 10.473, 18.878], [1.102, 1.221, 19.342], [8.152, 4.047, 24.464], [5.771, 7.623, 17.756], [2.901, 4.011, 22.506], [4.75, 2.2, 17.355], [2.944, 5.223, 18.831], [4.651, 0.172, 22.975], [1.148, 6.86, 24.511], [6.402, 1.288, 22.693], [6.83, 2.538, 17.023], [2.903, 3.884, 20.413], [8.152, 1.605, 24.51], [2.894, 9.082, 20.38], [4.601, 2.749, 20.649], [7.94, 7.949, 19.802], [4.729, 7.963, 20.402], [1.151, 9.3, 24.448], [1.215, 6.46, 19.12], [8.152, 0.175, 22.976], [5.893, 10.188, 18.635], [1.162, 7.351, 15.912], [6.496, 9.221, 20.362], [2.903, 2.754, 24.085], [7.317, 8.961, 15.383], [10.495, 4.814, 18.526], [2.855, 2.623, 16.699], [8.364, 0.533, 10.906], [2.797, 2.499, 18.869], [3.292, 1.535, 15.068], [8.102, 6.366, 17.716], [1.955, 4.106, 14.023], [7.288, 7.162, 14.216], [8.242, 4.056, 17.239], [1.907, 9.896, 14.64], [6.512, 6.061, 15.646], [0.755, 5.628, 13.919], [6.188, 3.256, 15.286], [3.796, 4.535, 13.029], [5.228, 4.78, 14.762], [10.046, 3.083, 17.113], [9.899, 10.414, 14.263], [1.125, 7.916, 20.568], [1.393, 9.234, 17.05], [6.111, 5.196, 18.736], [8.072, 0.409, 14.871], [1.189, 2.72, 20.768]]}, "structure_after_r2SCAN": {"cell_angstrom": [10.5, 10.5, 30.0], "elements": "O O Si O Si O O O O O Si Si O O O O O O O Si O O Si O O O O O Si O O O O Si O Si O Si O O Si O O O Si O O O Si O Si Si Si Si Si O O O O O O O O O Si Si Si Si O Si O Si Hf O O O Hf Hf O O O O O O Hf Hf O O O O O O O O O O O O O O O Hf Hf O O Hf Hf O O Hf Hf O O O Hf O O Hf Hf Hf O Hf O O O O O Hf O O Hf Hf O Hf O O O O Hf Hf O O Hf Hf O O Zr O O O Pr Zr Zr O O O O O O Zr Zr O O Pr O Zr O", "tags": "00010011011110000011101100110101000001010110010010111111110011111000000011221221212122212111122122222211211112222122112211212112221121111212111211111111111111111111111", "positions_angstrom": [[3.497, 2.172, 6.584], [4.709, 10.22, 8.911], [0.591, 2.062, 8.946], [7.435, 2.565, 9.526], [2.102, 1.363, 6.594], [1.678, 7.81, 5.486], [0.778, 1.936, 10.524], [1.869, 2.416, 12.792], [9.574, 1.588, 8.602], [6.789, 9.443, 12.345], [6.87, 3.964, 10.011], [8.757, 5.944, 11.39], [5.538, 3.828, 10.932], [1.025, 2.388, 5.928], [9.637, 4.157, 6.677], [4.038, 8.484, 6.138], [7.383, 0.137, 8.553], [5.687, 0.768, 6.744], [4.67, 8.494, 11.127], [3.569, 10.384, 14.65], [10.199, 5.998, 10.596], [10.448, 8.305, 9.219], [4.601, 1.028, 9.922], [7.996, 4.601, 10.963], [1.365, 6.654, 7.866], [8.922, 6.267, 8.297], [8.185, 7.28, 10.542], [2.346, 7.8, 10.131], [2.509, 8.99, 6.244], [0.522, 8.039, 13.481], [2.26, 10.498, 5.718], [3.227, 1.137, 10.757], [4.19, 7.248, 8.514], [8.236, 1.189, 9.421], [9.948, 6.637, 5.951], [6.011, 10.142, 7.885], [7.526, 5.428, 6.257], [3.922, 7.426, 10.138], [5.747, 3.474, 6.658], [5.491, 7.766, 13.714], [4.978, 2.168, 7.198], [9.338, 6.818, 15.324], [8.755, 6.229, 12.934], [4.911, 2.234, 8.841], [9.001, 5.64, 6.805], [6.136, 5.444, 12.91], [5.216, 6.1, 6.618], [1.629, 1.094, 8.142], [1.835, 1.339, 11.595], [0.963, 3.523, 8.305], [4.941, 4.989, 11.88], [9.48, 7.067, 9.555], [5.259, 8.876, 12.596], [0.804, 9.629, 13.504], [0.354, 6.855, 14.656], [4.224, 6.03, 10.889], [3.583, 4.22, 15.562], [1.324, 10.378, 12.157], [6.573, 4.87, 8.711], [2.074, 9.091, 7.796], [4.12, 9.523, 15.94], [5.78, 0.952, 11.039], [7.429, 1.252, 13.22], [4.331, 10.059, 13.266], [7.094, 0.477, 11.854], [6.244, 4.941, 7.104], [4.938, 7.596, 7.146], [1.471, 7.997, 8.792], [6.199, 8.6, 7.418], [1.042, 6.544, 6.267], [1.518, 5.007, 5.984], [0.704, 3.779, 6.703], [10.03, 8.721, 20.074], [6.856, 2.199, 19.022], [6.68, 6.323, 22.59], [10.18, 3.8, 22.4], [6.568, 3.798, 20.216], [8.43, 5.207, 22.882], [8.425, 9.086, 24.336], [8.444, 10.07, 20.734], [6.68, 3.798, 22.398], [8.459, 4.532, 20.613], [3.179, 6.322, 22.592], [1.52, 10.23, 20.802], [4.929, 5.208, 22.882], [1.428, -0.04, 22.868], [8.433, 6.648, 24.402], [6.65, 0.543, 16.131], [10.179, 1.079, 22.582], [3.036, 7.579, 18.494], [10.658, 9.918, 18.644], [1.396, 1.303, 17.154], [4.884, 5.079, 20.72], [4.927, 9.087, 24.34], [4.929, 6.647, 24.405], [1.408, 5.064, 20.706], [6.676, 9.05, 22.387], [4.928, 3.834, 24.351], [10.18, 6.325, 22.58], [4.927, 1.392, 24.397], [10.18, 9.053, 22.385], [6.68, 7.797, 23.973], [4.836, 6.327, 18.917], [4.909, 10.289, 20.761], [3.179, 9.048, 22.386], [5.963, 9.21, 16.663], [10.312, 3.711, 20.25], [1.208, 3.386, 15.744], [10.067, 2.145, 18.989], [1.428, 5.208, 22.881], [10.18, 7.795, 23.967], [1.43, 3.834, 24.353], [1.429, 1.391, 24.399], [8.906, 1.605, 16.154], [3.179, 7.796, 23.973], [3.178, 1.074, 22.581], [10.386, 7.334, 18.409], [4.892, 1.144, 19.144], [10.179, 2.541, 23.98], [6.679, 2.54, 23.979], [3.153, 10.272, 18.773], [1.345, 1.034, 19.266], [8.428, 3.833, 24.355], [5.997, 7.462, 17.642], [3.177, 3.798, 22.397], [4.968, 2.117, 17.307], [3.214, 5.013, 18.704], [4.927, -0.042, 22.866], [1.424, 6.646, 24.402], [6.679, 1.075, 22.584], [7.029, 2.407, 16.928], [3.16, 3.695, 20.313], [8.429, 1.391, 24.401], [3.158, 8.881, 20.272], [4.864, 2.568, 20.553], [8.164, 7.742, 19.669], [4.992, 7.772, 20.283], [1.428, 9.086, 24.339], [1.464, 6.262, 18.984], [8.429, -0.039, 22.867], [6.154, 10.016, 18.523], [1.371, 7.169, 15.871], [6.756, 9.032, 20.244], [3.179, 2.54, 23.976], [7.499, 8.835, 15.324], [10.76, 4.59, 18.426], [3.066, 2.507, 16.664], [8.404, 0.546, 10.894], [3.032, 2.289, 18.813], [3.502, 1.438, 15.027], [8.314, 6.216, 17.587], [2.074, 3.996, 14.002], [7.443, 7.047, 14.162], [8.475, 3.902, 17.133], [2.018, 9.841, 14.614], [6.691, 5.923, 15.565], [0.855, 5.496, 13.873], [6.399, 3.166, 15.21], [3.893, 4.449, 13.007], [5.382, 4.65, 14.695], [10.236, 2.882, 17.05], [9.991, 10.3, 14.138], [1.395, 7.712, 20.444], [1.702, 9.092, 16.994], [6.37, 5.005, 18.624], [8.182, 0.294, 14.778], [1.442, 2.529, 20.688]]}, "notes_on_the_results": {"known_limit": "Where our DFT code holds a lanthanide's 4f shell in the core, it uses pslibrary's PAW files with an added f projector. That projector was set by agreement with VASP, so a repeat in VASP isn't wholly independent. "}, "run_times": ["melt and quench of 2 cells with the learned potential PET-MAD, 64 runs (167 atoms): 2,138 to 7,939 s each on 4 vCPUs (AMD EPYC, Intel Xeon).", "r²SCAN relaxation in our DFT code, 128 runs (167 atoms): 136 to 1,283 s each on 16 vCPUs (AMD EPYC, Intel Xeon).", "HSE06 single point in our DFT code, 4 runs (167 atoms): 531 to 1,352 s each on 16 vCPUs (AMD EPYC, Intel Xeon)."]}